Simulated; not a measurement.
{"film": "amorphous In–Ga oxide (In:Ga = 3:1)", "defect": "an oxygen vacancy", "method": "Plane-wave PAW DFT in VASP 6.6.1, with the potentials In_d, Ga_d_GW, Zn, O and H, at 450 eV, in a periodic amorphous cell of about 72 metal atoms, made self-consistent at the one k-point (¼, ¼, ¼). Each run begins with a rough one in PBEsol, which in a charged cell gives a BRMIX warning, as it starts from neutral atoms. Every run is a single point at a structure that r²SCAN relaxed in our DFT code, in a cell that a learned potential had quenched. A defect's structure is a minimum from a search about one site. It needn't be the lowest there, nor its charge the stable one. The cell has one defect for about 100 O, and a uniform background cancels any charge. Its O are matched to the perfect film's by the least movement, which also names any vacant site, and a distance from the defect is from the nearest of that site and its H. r²SCAN and LAK are meta-GGAs, and HSE06 is a screened hybrid. A shift is a core electron's binding energy, as XPS sees it, less its element's mean in the perfect cell. An initial-state shift has no hole, and is that of the depth of r²SCAN's 1s level, for the metals too. A shift with the hole comes from the cost in total energy of taking an electron from one atom's O 1s, In 3d, Ga 2p or Zn 2p shell and out of the cell, while the valence electrons relax, without spin, and the atoms and the other core electrons are held. That cost less the 1s level's depth is set against its mean over eight O, or two atoms of that metal, drawn at random from the perfect cell, and the difference is added to the initial-state shift. A defect's cell is aligned with the perfect one on the levels of the half of the atoms that lie furthest from the defect. The atoms described are any hydroxyl's O, the nearest metal to any H on metal and, where electrons are trapped, the nearby metal or pair of metals whose spheres gain most s electrons in r²SCAN. Beside an H, those must also match the metals that hold the electrons in our DFT code. If that leaves no O or no metal, the most changed one is added, which is that within 4 Å whose 1s level the defect moves most, up or down. In, Ga and Zn count as bonded to O within 2.65, 2.35 and 2.5 Å, and to H within 2.45, 2.2 and 2.25, and H to O within 1.3.", "film's_making": "The film is modelled by 8 cubic, periodic and stoichiometric cells of 180 atoms, with no surface and no hydrogen of their own. A learned potential cooled each from a melt, at 10 K/ps from 1,900 to 700 K, at no pressure. r²SCAN relaxed the cells to zero pressure, though a cube keeps a shear stress of about 1 GPa, and aged them: it put a vacancy (neutral, and +2) or a proton at each O, or a hydride beside each metal atom, relaxed, undid that and relaxed again, and kept any form that was over 0.04 eV lower with no O–O or metal–metal bond. A wider search can still find lower ones. A sputtered or ALD film isn't made so, and its structure may differ.", "known_errors": "An initial-state shift can have the wrong sign beside a defect: in our first 450 or so defects, r²SCAN's hole added 0.4 to 1.0 eV at a hydroxyl, and took 0.3 to 1.0 eV from a metal with trapped electrons, 0.2 ± 0.1 from a hydride's metal and 0.1 ± 0.2 from an O beside a vacancy. Beside a charged defect that was alone, with no free carriers, the shifts would be roughly 0.2 eV higher for each positive charge and lower for each negative one, which can be 100% of them, and that isn't added. The few drawn atoms leave the zero of the shifts with a hole unsure by about 0.04 eV, or 8% of a shift of 0.5 eV. In five defects' cells, a cutoff of 600 eV or four k-points moved r²SCAN's shifts by at most 0.01 eV, or 2% of their mean size. Between gases, such shifts were within about 5% of those of PySCF with all electrons, though each metal had only two or three gases. No larger cell was tried, and no second code has repeated a film.", "lab_check": "Against hydroxyls' measured O 1s shifts in eight crystalline hydroxides and oxyhydroxides, r²SCAN's were 14% (0.16 eV) off on average, mostly too small, which passes our bar of 25%. LAK's and HSE06's were 12% off. In amorphous InGaZnO₄, ZnGa₂O₄ and ZnAl₂O₄, seven separations of O 1s from a metal's line, less the same in that metal's own oxide, were 92% (0.23 eV) off in r²SCAN, which misses that bar, though the sources themselves scatter by 0.1 to 0.3 eV. The shifts of metal–metal bonds in GaSe and InSe had the right sign and were 33% too small, but are too few for a test. No shift at a vacancy or a hydride was checked.", "series": "XPS shifts: oxygen vacancies in amorphous In–Ga oxide (In:Ga = 3:1)", "cell": {"name": "cell 6, site 169", "atoms_with_no_defect": "In54 Ga18 O108", "side_Å": 13.28, "film's_density_g/cm³": 6.51}, "charge": "0", "metals_about_the_vacant_site_in_the_perfect_film": "In3", "atoms_within_4_Å_of_the_defect_or_described_below,_by_their_numbers_in_this_cell,_xyz_in_Å": "the vacant site: 0.00 0.00 0.00; In 1: -0.26 0.83 1.30; In 15: 2.20 -0.32 0.11; In 7: -1.51 -1.83 -0.99; O 177: 1.90 -0.28 -1.97; In 12: 0.25 0.85 -2.64; O 131: 1.57 -2.26 0.98; Ga 54: 0.03 -2.15 2.07; O 141: -1.49 -2.42 1.04; O 155: -2.27 1.27 1.57; O 134: 0.09 -0.57 3.02; O 78: 0.36 -2.75 -1.46; O 167: -1.24 -0.77 -2.84; O 126: 0.60 2.83 1.40; O 175: 2.80 1.73 0.06; O 111: -1.54 1.94 -2.27; O 161: -3.36 -0.51 -0.63; O 146: 1.05 2.72 -1.94; Ga 65: 1.66 3.20 -0.19; O 137: 3.05 -0.11 2.15; Ga 56: 1.45 -3.64 -0.29", "about_this_form": ["In r²SCAN this form's highest filled level lies 0.3 to 0.7 eV under the conduction edge. "], "atoms": [{"line": "O 1s of atom 134", "is": "the most changed O within 4 Å", "neighbours_(and_how_many_O_each_metal_has)": "Ga at 1.85 Å (4 O), In at 2.16 Å (5 O), In at 2.24 Å (3 O)", "from_the_defect_Å": 3.08, "in_the_perfect_film": "Ga at 1.85 Å (4 O), In at 2.10 Å (5 O), In at 2.19 Å (5 O), In at 2.64 Å (6 O)", "moved_from_there_Å": 0.11, "initial-state_shift_in_r²SCAN_eV": 0.31, "of_which_the_change_from_the_perfect_film_eV": -0.29, "shift_with_the_hole_eV": {"r²SCAN": 0.19, "LAK": 0.18, "HSE06": 0.15}}, {"line": "In 3d of atom 1", "is": "a metal with a share of the trapped electrons", "neighbours": "O at 2.08, 2.18 and 2.24 Å; nearest metal In at 2.97 Å", "from_the_defect_Å": 1.56, "in_the_perfect_film": "O at 2.05, 2.09, 2.10, 2.14 and 2.46 Å; nearest metal Ga at 3.23 Å", "moved_from_there_Å": 0.59, "s_electrons_gained_in_r²SCAN": 0.2, "initial-state_shift_in_r²SCAN_eV": 0.53, "of_which_the_change_from_the_perfect_film_eV": 0.16, "shift_with_the_hole_eV": {"r²SCAN": -0.07, "LAK": -0.06, "HSE06": -0.09}}], "other_atoms_within_4_Å": {"columns": "the atom (and its neighbours), its distance from the defect in Å, its initial-state shift in r²SCAN, and the change in that from the perfect film, in eV", "rows": ["In 15 (5 O, was 6 O) 2.23 0.00 0.32", "In 7 (5 O, was 6 O) 2.57 0.55 0.38", "O 177 (In3) 2.75 -0.02 0.27", "In 12 (5 O) 2.79 0.10 0.17", "O 131 (In2Ga2) 2.92 0.58 0.05", "Ga 54 (4 O) 2.99 0.05 0.00", "O 141 (In2Ga) 3.03 0.27 0.17", "O 155 (In3) 3.04 0.16 0.04", "O 78 (In2Ga) 3.13 0.16 0.17", "O 167 (In4) 3.19 0.28 0.22", "O 126 (InGa2) 3.21 0.33 -0.28", "O 175 (In3Ga) 3.29 0.03 0.01", "O 111 (In3) 3.36 -0.15 0.17", "O 161 (In4) 3.45 0.36 0.09", "O 146 (In3Ga) 3.50 -0.11 0.00", "Ga 65 (5 O) 3.61 0.02 -0.05", "O 137 (In4) 3.74 -0.58 -0.04", "Ga 56 (4 O) 3.92 0.02 0.06"]}, "initial-state_shifts_in_r²SCAN_of_the_cell's_107_O": {"mean_change_from_the_perfect_film_of_the_13_within_4_Å_eV": 0.04, "greatest_eV": {"here": 0.88, "at_the_same_sites_in_the_perfect_film": 0.85}, "number_over_+0.8_eV": {"here": 1, "at_the_same_sites_in_the_perfect_film": 3}}, "mean_seconds_for_one_hole_on_16_vCPUs,_with_the_last_two_starting_from_r²SCAN's_orbitals": {"the start in PBEsol": 254, "r²SCAN": 376, "LAK": 582, "HSE06": 2292}, "run_times": ["r²SCAN ground state, with core levels and field gradients, in VASP, 2 runs (179 to 180 atoms): 853 to 1,011 s each on 16 vCPUs (AMD EPYC, Intel Xeon).", "single points with a core hole in r²SCAN, then LAK, then HSE06, in VASP, 2 runs (179 atoms): 3,435 to 3,572 s each on 16 vCPUs (AMD EPYC, Intel Xeon).", "LAK ground state, with core levels and field gradients, in VASP (179 atoms): 1,138 s on 16 vCPUs (AMD EPYC).", "HSE06 ground state, with core levels and field gradients, in VASP (179 atoms): 2,649 s on 16 vCPUs (Intel Xeon)."]}